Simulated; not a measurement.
{"property": "capture of carriers at a defect's level", "host": "bixbyite In₂O₃", "formula": "In2O3", "space_group": "Ia-3", "defect": "Mg on a site of In next to a vacancy of In", "symbol": "Mg_In–v_In", "level": "(+1/0)", "lies_on": "site 1 of In's 2 kinds (6 O at a mean 2.18 Å in the crystal) and site 2 of In's 2 kinds (6 O at a mean 2.19 Å in the crystal)", "series": ["Capture at the levels of Mg_In–v_In in bixbyite In₂O₃", "Capture at the (+1/0) level of Mg_In in bixbyite In₂O₃, alone and with a neighbouring defect", "Capture at the (+1/0) level of v_In in bixbyite In₂O₃, alone and with a neighbouring defect"], "method": "Every value is calculated by DFT, and not measured, in our plane-wave PAW DFT code. Each is under its method's name: the screened hybrid HSE06; DD-r²SCAN, which is r²SCAN with a share of 1/ε∞ = 0.232 of unscreened exact exchange; the middle-range hybrid HISS; or plain r²SCAN, whose gap is too narrow. The cell has 160 sites, on r²SCAN's lattice, with one mean-value k-point and smooth cutoffs centred on 510 eV (HSE06 and HISS) and 540 eV (DD-r²SCAN and r²SCAN). Each charge's start came from a search of many sites, shapes and spins in r²SCAN and HSE06, on an earlier build. HSE06 relaxed those starts. To find two states that a downhill path joins, one charge's structure is then given the other charge and relaxed. Each method relaxed both states at those spins, and followed each along the line through the minima, with closed shells kept unpolarised. Lower electronic states were searched for at both minima's structures, and not at the other points. The points take a looser SCF tolerance than the default, which moved a test's energy by under 0.2 meV. Where the carrier leaves its orbital on the defect, the difference of the two curves is extended as a straight line. Levels have Kumagai and Oba's correction (Phys. Rev. B 89, 195205), and count from that method's own band edges. The ions beyond the cell are added, as a second vibration that a point charge displaces, to the relaxation energies, Huang–Rhys factors, light, barriers and cross-sections. Cross-sections follow Alkauskas, Yan and Van de Walle (Phys. Rev. B 90, 075202), on each method's anharmonic curves. All take HSE06's electron–phonon coupling with the bands within 26 meV of the edge, uncorrected for the cell's charge, and a point charge's Sommerfeld factor at HSE06's harmonic mean mass. That analysis is by our own code. There is no spin–orbit coupling, dispersion term, vibrational entropy or narrowing of the gap by vibrations.", "lab_check": {"result": "This kind missed most of the marks that were set before it was compared with measurements. Only its levels passed. The figures are HSE06's, mostly for Si, Ge and GaN, and no gate oxide or silicon nitride was checked.", "levels": "Passed in HSE06 and DD-r²SCAN, and missed in the other two. 55 of 57 were found, and missed by 0.13 eV on average (10% of the gap), and by up to 0.67. DD-r²SCAN's missed by 0.13, HISS's by 0.18 and r²SCAN's by 0.28. Differences within a host missed by 0.14 eV, which is 90% of their mean size, though those over 0.2 eV had the right sign in 93% of pairs. The only three in oxides (Ga₂O₃ and ZnO) were all about 0.4 eV too shallow (34 to 71% of their depth). HSE06's gaps of GaN and AlN are 8% too narrow, and the other hybrids' 5 to 16% too wide. Oxides' gaps may be further off.", "relaxation_energies": "Missed. 20 were too large by 0.17 eV on average (53% of the measured mean), as an offset and not a factor, and the other hybrids' were larger still. In GaN about 0.07 eV of that comes from how the measured ones are defined. Changes within a host were good to 28%, and those over 0.1 eV had the right sign in 96% of pairs. Ten phonon energies were 37% too low, largely as they leave out the ions beyond the cell.", "light": "Missed. All 16 energies were too low, by 0.45 eV on average (17%; DD-r²SCAN's missed by 12% and HISS's by 11%) and by up to 1.3 in ZnO, though changes over 0.2 eV within a host all had the right sign. Ten widths in GaN were within 11% on average, but their order was unreliable.", "cross_sections": "Missed badly. 30 of 44 got a value. The 16 that release under three times their relaxation energy were off by a median factor of 10, and by up to 10⁵. The other 14 were off by a median factor of about 6,000, and by up to 10¹⁰ or more, nearly all too low, as were all 7 at attractive centres.", "barriers": "Missed. The cross-sections' own had a value for only 11, which missed by 0.02 eV on average, or as much as their size. Of the 16 classical barriers on the curves, 8 were under 0.1 eV, and the rest were 0.12 to 2.3 eV. So a high barrier or a small cross-section here doesn't show that the real capture is slow."}, "known_error": "A random sample, of 69 levels of 25 defects, was repeated in HSE06 in a cell about twice as large, at one k-point. In gaps over 2 eV the levels moved by 0.3% of the gap on average, the relaxation energies by 1.5% of their mean and the barriers by 5% of theirs. In narrower gaps those were 1.3%, 7% and 27%, the last mostly in a few cases. Cross-sections typically moved under twofold, but at worst by over 10⁵ (in Ge). By the later, fuller set of those repeats, about one in nine distances between the minima, and one in seven Huang–Rhys factors, moved by 10% or more. Searching 26 crossings in all coordinates changed their barriers by about 20% of their mean, and lowered 5 by over 0.1 eV. In a small cell, VASP's HSE06 repeated 172 sums of the two relaxation energies to 0.3% of their mean in the wider gaps, and to 0.5% in the narrower. In one more it ended in another electronic state, and was 55% higher. A barrier that rests on an extended curve is rough. Searching 61 defects again, with three times the random moves, found a lower state at 7 of their 183 stable charges (4%).", "definitions": "Q is the mass-weighted distance along the straight line from the higher charge's minimum (x = 0) to the lower's (x = 1). A charge's relaxation energy is its energy at the other's structure above its own minimum. Its phonon energy is from the cell's curvature along Q about that minimum, and its Huang–Rhys factor counts the phonons in its relaxation. A barrier on the curves is the least classical energy at which the two states meet, with the carrier at its band's edge. Tunnelling or a crossing off the line can make a real activation energy far lower, and a repulsive centre's field adds to it. Marcus's is (released − λ)²/4λ, for the mean relaxation energy λ, where the two are within twofold. A capture is inverted if it releases more than the final charge's relaxation energy. Light's energies are vertical ones, between the level and that band's edge. They're given where they lie in the gap and both charges keep the carrier on the defect, and don't show that it glows. A width is at half height, for a Gaussian. It takes one vibration along the line for all those in the cell, and so is narrower than they would give wherever soft and stiff ones both take part. A cross-section is for direct capture by many phonons alone, into one final structure, and is the coefficient over √(3kT/m), with the density-of-states mass. It leaves out capture through excited or hydrogen-like states, other vibrations, Auger capture and light, so a real one can be far larger. The carrier is taken to be in its band, though many oxides trap holes by themselves. A host's atom between the sites, with an empty site beside it, has sometimes just swung aside by about 1 Å, with its bonds whole. A small v is a vacancy.", "notes_with_values_in_HSE06_unless_they_name_another_method": ["In this host HSE06 traps a hole with no defect, about 0.12 eV from its band's edge. So a defect binds one only by as much as its level is deeper than that.", "Some of these results are doubtful; see the notes after them."], "band_gap_eV": {"HSE06": 2.6, "DD-r²SCAN": 3.52, "HISS": 3.55, "r²SCAN": 1.67}, "level_above_valence_band_eV": {"HSE06": 0.74, "DD-r²SCAN": 1.31, "HISS": 1.24, "r²SCAN": 0.25}, "distance_between_the_minima_u½Å": {"HSE06": 2.95, "DD-r²SCAN": 3.06, "HISS": 3.16, "r²SCAN": 1.66}, "longest_move_of_an_atom_Å": {"HSE06": 0.16, "DD-r²SCAN": 0.17, "HISS": 0.18, "r²SCAN": 0.21}, "part_of_each_relaxation_energy_from_ions_beyond_the_cell_eV": 0.22, "states": [{"charge": 1, "net_spin_μB": 3, "structure_in_HSE06": "One Mg lies on a 6-fold site of In, with 5 O at 1.99 to 2.16 Å. A 6-fold site of In is empty, 4.07 Å from the Mg. Of the host's other atoms, these have drawn together: O–O from 2.96 to 1.19 Å. Of the host's other atoms, these have drawn apart: In–O from 2.18 to 2.96 Å, In–O from 2.21 to 2.99 Å, O–In from 2.23 to 3.08 Å, O–In from 2.21 to 2.95 Å and O–In from 2.23 to 2.99 Å.", "relaxation_energy_eV": {"HSE06": 0.73, "DD-r²SCAN": 0.96, "HISS": 1.18, "r²SCAN": 0.38}, "phonon_energy_meV": {"HSE06": 26, "DD-r²SCAN": 27, "HISS": 28, "r²SCAN": 28}, "Huang_Rhys_factor": {"HSE06": 22.0, "DD-r²SCAN": 31.0, "HISS": 37.0, "r²SCAN": 8.9}}, {"charge": 0, "net_spin_μB": 2, "structure_in_HSE06": "One O lies between the sites, with 1 O at 1.19 Å. One Mg lies on a 6-fold site of In, with 5 O at 1.99 to 2.16 Å. A 6-fold site of In is empty, 1.31 Å from the O and 4.08 Å from the Mg. A 4-fold site of O is empty, 1.01 Å from the O and 4.22 Å from the Mg. The two empty sites are 2.14 Å apart. Those two atoms are 3.63 Å apart. Of the host's other atoms, these have drawn apart: In–O from 2.21 to 2.95 Å and O–In from 2.23 to 2.98 Å.", "relaxation_energy_eV": {"HSE06": 1.07, "DD-r²SCAN": 1.16, "HISS": 1.25, "r²SCAN": 0.44}, "phonon_energy_meV": {"HSE06": 30, "DD-r²SCAN": 30, "HISS": 31, "r²SCAN": 31}, "Huang_Rhys_factor": {"HSE06": 31.0, "DD-r²SCAN": 34.0, "HISS": 36.0, "r²SCAN": 10.0}}], "electron_capture": {"reaction": "Mg_In–v_In(+1) + e⁻ → Mg_In–v_In(0)", "centre": "attractive", "energy_released_eV": {"HSE06": 1.87, "DD-r²SCAN": 2.21, "HISS": 2.3, "r²SCAN": 1.42}, "barrier_rests_on_an_extended_curve_in": "DD-r²SCAN, HISS and r²SCAN", "Marcus's_barrier_eV": {"HSE06": 0.26, "DD-r²SCAN": 0.31, "HISS": 0.24, "r²SCAN": 0.62}, "emitted_light_eV": {"HSE06": 0.79, "DD-r²SCAN": 1.05, "HISS": 1.05, "r²SCAN": 0.98}, "its_width_at_0_K_eV": {"HSE06": 0.47, "DD-r²SCAN": 0.48, "HISS": 0.5, "r²SCAN": 0.34}, "absorbed_light_that_frees_the_carrier_eV": {"HSE06": 2.59, "DD-r²SCAN": 3.17, "HISS": 3.48}, "doubts_on_the_cross_section": "An attractive centre often captures much faster through its hydrogen-like states.", "direct_multiphonon_cross_section_at_300_K_cm²": {"HSE06": 1.9e-16, "DD-r²SCAN": 1.9e-17, "HISS": 2.5e-17, "r²SCAN": 4.7e-20}, "its_range_among_the_hybrids_in_decades": 1.0, "in_HSE06": {"coupling_eV_per_u½Å": 0.04, "coupling_taken_at": "Mg_In–v_In(+1)", "Sommerfeld_factor_at_300_K": 7.3, "coefficient_at_300_K_cm³_per_s": 4.7e-09, "cross_section_cm²": {"150 K": 7.1e-17, "450 K": 3.7e-16}, "its_activation_energy_near_300_K_eV": 0.05}}, "hole_capture": {"reaction": "Mg_In–v_In(0) + h⁺ → Mg_In–v_In(+1)", "centre": "neutral", "energy_released_eV": {"HSE06": 0.74, "DD-r²SCAN": 1.31, "HISS": 1.24, "r²SCAN": 0.25}, "barrier_rests_on_an_extended_curve_in": "HSE06, DD-r²SCAN and HISS", "barrier_on_the_curves_eV": {"HSE06": 0.0, "DD-r²SCAN": 0.02, "HISS": 0.0, "r²SCAN": 0.01}, "Marcus's_barrier_eV": {"HSE06": 0.01, "DD-r²SCAN": 0.01, "HISS": 0.0, "r²SCAN": 0.02}, "emitted_light_eV": {"DD-r²SCAN": 0.35, "HISS": 0.07}, "absorbed_light_that_frees_the_carrier_eV": {"HSE06": 1.81, "DD-r²SCAN": 2.47, "HISS": 2.49, "r²SCAN": 0.69}, "direct_multiphonon_cross_section_at_300_K_cm²": {"HSE06": 4.5e-15, "DD-r²SCAN": 3.1e-15, "HISS": 4.9e-15, "r²SCAN": 1.5e-15}, "its_range_among_the_hybrids_in_decades": 0.2, "in_HSE06": {"coupling_eV_per_u½Å": 0.0089, "coupling_taken_at": "Mg_In–v_In(+1)", "Sommerfeld_factor_at_300_K": 1.0, "coefficient_at_300_K_cm³_per_s": 2.4e-08, "cross_section_cm²": {"150 K": 7.4e-15, "450 K": 3.2e-15}, "its_activation_energy_near_300_K_eV": -0.02}}, "agreement_between_methods": {"the_level_lies": {"in the gap's lower half": "HSE06, DD-r²SCAN, HISS and r²SCAN"}, "the_lower_barrier_on_the_curves_is": {"the hole's": "HSE06, DD-r²SCAN, HISS and r²SCAN"}, "the_electron's_capture_is": {"inverted": "HSE06, DD-r²SCAN, HISS and r²SCAN"}, "the_hole's_capture_is": {"inverted": "HSE06, DD-r²SCAN and HISS", "not inverted": "r²SCAN"}, "range_of_λ_among_the_hybrids_as_percent_of_its_mean": 30}, "atoms_in_HSE06": {"orbital_that_takes_the_carrier": "By Löwdin's projections at x = 0.5 and one k-point, which can make like atoms differ, it has 72% on O11 (mostly p) and 7% on O8 (mostly p), and 3% on the half of the atoms that is furthest from the defect.", "bonds_and_near_distances_that_change_most_Å_from_+1_to_0": ["In1–O11 2.289 → 2.120", "In3–O11 2.169 → 2.044", "O9–O8 3.970 → 4.088", "In2–O11 2.188 → 2.079", "O8–O11 2.955 → 3.053", "In2–O15 2.130 → 2.217", "In3–O13 2.183 → 2.249", "In1–O14 2.127 → 2.192", "O2–O11 3.411 → 3.346"], "shortest_distances_between_a_vacancy's_neighbours_Å": ["O–O 1.19 → 1.19 (2.96 in the perfect crystal)", "O–O 2.79 → 2.82 (2.81 in the perfect crystal)", "O–O 2.80 → 2.83 (2.81 in the perfect crystal)", "O–O 2.95 → 3.05 (2.83 in the perfect crystal)", "O–O 3.03 → 3.06 (3.30 in the perfect crystal)", "O–O 3.05 → 3.07 (2.83 in the perfect crystal)"], "columns": "atom | place at x = 0, in Å from the defect's middle | move to x = 1, in Å | moments at x = 0 and 1, in μB | Bader charges likewise", "nearest_atoms": ["Mg1 | 1.51 -0.03 -1.36 | 0.00 -0.01 -0.01 | 0.01 0.01 | 1.75 1.75", "O1 | -0.28 -0.36 1.75 | -0.04 0.02 0.00 | 0.93 0.94 | -0.06 -0.04", "O2 | -0.22 0.35 0.79 | -0.01 0.03 0.01 | 0.94 0.93 | -0.04 -0.06", "O3 | 2.75 -0.95 -2.62 | 0.01 0.00 -0.01 | 0.00 0.00 | -1.39 -1.39", "O4 | 0.41 1.42 -2.38 | 0.00 -0.01 -0.01 | 0.00 0.00 | -1.38 -1.38", "O5 | 0.02 -1.30 -2.12 | 0.00 -0.01 -0.01 | 0.00 0.00 | -1.37 -1.37", "O6 | 2.62 1.39 -0.19 | -0.01 0.00 0.00 | 0.01 0.01 | -1.36 -1.36", "O7 | 2.31 -1.36 0.14 | 0.00 -0.01 -0.01 | 0.00 0.00 | -1.36 -1.36", "O8 | -2.68 -1.44 2.67 | -0.02 -0.08 0.01 | 0.06 0.02 | -1.26 -1.28", "O9 | -2.65 1.58 0.10 | -0.02 0.02 -0.06 | 0.03 0.02 | -1.28 -1.28", "O10 | -2.39 -1.42 -0.37 | -0.01 -0.01 -0.01 | 0.00 0.00 | -1.28 -1.29", "O11 | -2.40 1.45 3.18 | 0.01 0.03 -0.07 | 0.85 0.00 | -0.76 -1.28", "In1 | -3.68 2.54 1.63 | 0.08 -0.04 0.07 | 0.01 0.00 | 1.98 1.97", "In2 | -3.78 -0.09 3.89 | 0.12 0.10 -0.04 | 0.01 0.00 | 1.98 1.98", "In3 | -1.09 3.00 3.95 | -0.10 -0.08 -0.02 | 0.01 0.00 | 1.98 1.97", "O12 | -2.33 4.08 2.48 | -0.01 0.10 0.00 | 0.02 0.00 | -1.30 -1.31", "O13 | 0.45 3.73 2.58 | -0.02 -0.01 0.00 | 0.00 0.00 | -1.31 -1.31", "O14 | -4.68 3.70 0.15 | 0.03 -0.02 0.03 | 0.00 0.00 | -1.31 -1.31", "O15 | -5.16 -1.34 4.91 | 0.05 0.03 -0.04 | 0.00 0.00 | -1.31 -1.31"]}, "curves_in_HSE06": {"columns": "x | Q in u½Å | the cell's energy in eV above its own minimum, of Mg_In–v_In(+1) | of Mg_In–v_In(0). Brackets mark a point that the curve leaves out, as one charge's electrons are changing their state there or before it, and a dash one that wasn't obtained.", "points": ["-1.94 | -5.72 | 2.592 | –", "-1.41 | -4.16 | 1.393 | –", "-0.92 | -2.71 | 0.596 | (2.671)", "-0.45 | -1.32 | 0.143 | 1.695", "0.00 | 0.00 | 0.000 | 0.850", "0.25 | 0.74 | 0.044 | 0.490", "0.50 | 1.47 | 0.171 | 0.223", "0.75 | 2.21 | 0.357 | 0.057", "1.00 | 2.95 | (0.503) | 0.000", "1.39 | 4.11 | (0.694) | 0.151", "1.78 | 5.24 | (1.171) | 0.615", "2.16 | 6.36 | (1.978) | 1.416", "2.54 | 7.50 | – | 2.620"]}, "host_crystal": {"primitive_cell_Å": ["5.0785 5.0785 5.0785", "5.0785 -5.0785 -5.0785", "-5.0785 5.0785 -5.0785"], "supercell_matrix": [[-1, 1, 0], [-1, -1, -2], [-1, -2, -1]], "nearest_image_Å": 14.4, "means_over_directions_in_r²SCAN": {"optical_permittivity": 4.31, "static_permittivity": 10.5, "mean_longitudinal_optical_phonon_meV": 70}, "masses_of_one_band_and_valley_in_HSE06": {"electron": {"density_of_states": 0.22, "harmonic_mean": 0.22}, "hole": {"density_of_states": 5.0, "harmonic_mean": 4.4}}}, "notes_on_the_results": {"notes_with_values_in_HSE06_unless_they_name_another_method": ["The search for starts, in HSE06 or r²SCAN, met a state a little under its own lowest Mg_In–v_In(+1), at this charge or another, in which the host had rearranged further or another defect had formed. That state wasn't taken as a start.", "In HSE06 and DD-r²SCAN the carrier changes its orbital on the defect between the minima. The curves keep to one orbital, so barriers beyond that change are less sure."]}, "run_times": ["HSE06 relaxation and search for lower electronic states in our DFT code, 3 runs (159 atoms): 30 to 47 s each on one H100.", "HSE06 in our DFT code: both charges' relaxations, the points of both curves, and the searches for lower electronic states (159 atoms): 299 s on one H100.", "HSE06 relaxation of the perfect supercell, and band edges in the primitive cell, in our DFT code (160 atoms): 18 s on one H200.", "HSE06 electron–phonon couplings with the band edges in our DFT code (159 atoms): 288 s on one H100.", "DD-r²SCAN in our DFT code: both charges' relaxations, the points of both curves, and the searches for lower electronic states (159 atoms): 419 s on one H100.", "DD-r²SCAN relaxation of the perfect supercell, and band edges in the primitive cell, in our DFT code (160 atoms): 17 s on one H100.", "HISS in our DFT code: both charges' relaxations, the points of both curves, and the searches for lower electronic states (159 atoms): 455 s on one H100.", "HISS relaxation of the perfect supercell, and band edges in the primitive cell, in our DFT code (160 atoms): 38 s on one H200.", "r²SCAN in our DFT code: both charges' relaxations, the points of both curves, and the searches for lower electronic states (159 atoms): 1,573 s on 32 vCPUs (AMD EPYC 9755).", "r²SCAN relaxation of the perfect supercell, and band edges in the primitive cell, in our DFT code (160 atoms): 28 s on 32 vCPUs (AMD EPYC)."]}